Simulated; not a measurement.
{"formula": "C21H14F2O2", "space_group": "P-1", "property": "effective masses", "method": {"name": "r²SCAN+rVV10 without spin–orbit coupling or phonons, as the bare bands' conductivity masses, averaged over each edge's carriers at 300 K", "program": "The DFT code and BoltzTraP2 26.3.1"}, "notes": ["A carrier's mass is the harmonic mean over directions.", "The distance to the next band is the least at one k-point, among the states within 0.1 eV of the edge.", "Coordinates of k are in the reciprocal axes of the conventional cell.", "The remaining notes are on the crystal's structure and ground state.", "In a crystal of molecules, the gap in r²SCAN+rVV10 was typically 35 to 45% narrower than by G₀W₀ in our tests."], "values": {"electron_mass_mₑ": 6.5, "electron_masses_by_direction_mₑ": {"at 16° from [101]": 2.8, "at 17° from a": 13, "at 9° from the normal to the ac plane": 43}, "electron_density_of_states_mass_mₑ": 6.1, "effective_density_of_conduction_states_at_300_K_per_cm3": 3.7e+20, "conduction_bottom_at": "zone-boundary point k = (0.5, 0, 0)", "distance_to_the_next_conduction_band_eV": 0.01, "hole_mass_mₑ": 4.0, "hole_masses_by_direction_mₑ": {"at 3° from [1−10]": 1.4, "at 17° from [11−1]": 24, "at 20° from [111]": 47}, "hole_density_of_states_mass_mₑ": 6.3, "effective_density_of_valence_states_at_300_K_per_cm3": 3.9e+20, "valence_top_at": "zone-boundary point k = (0, 0.5, −0.5)", "distance_to_the_next_valence_band_eV": 0.08}, "structure": {"cell": {"a": 7.828, "b": 9.775, "c": 10.845, "alpha": 99.67, "beta": 99.16, "gamma": 107.73}, "sites": [["C", "2i", 0.0042, -0.0007, 0.2425], ["C", "2i", 0.0179, 0.4467, 0.3309], ["C", "2i", 0.0003, 0.659, 0.5972], ["C", "2i", 0.056, 0.8653, 0.9176], ["C", "2i", 0.0597, 0.1192, 0.1854], ["C", "2i", 0.0777, 0.8773, 0.4253], ["C", "2i", 0.1347, 0.9932, 0.3547], ["C", "2i", 0.139, 0.5455, 0.7426], ["C", "2i", 0.1712, 0.1069, 0.8077], ["C", "2i", 0.1741, 0.7567, 0.5979], ["C", "2i", 0.2023, 0.8647, 0.52], ["C", "2i", 0.2279, 0.9732, 0.9644], ["C", "2i", 0.2883, 0.094, 0.9119], ["C", "2i", 0.298, 0.6188, 0.1177], ["C", "2i", 0.3135, 0.6427, 0.7475], ["C", "2i", 0.3301, 0.7483, 0.6757], ["C", "2i", 0.3561, 0.4977, 0.0989], ["C", "2i", 0.359, 0.7215, 0.235], ["C", "2i", 0.4663, 0.4217, 0.6817], ["C", "2i", 0.4748, 0.6998, 0.3354], ["C", "2i", 0.4772, 0.4801, 0.1989], ["H", "2i", 0.0136, 0.7737, 0.963], ["H", "2i", 0.0634, 0.1973, 0.6006], ["H", "2i", 0.1223, 0.3327, 0.4587], ["H", "2i", 0.1509, 0.523, 0.3302], ["H", "2i", 0.1962, 0.2001, 0.2236], ["H", "2i", 0.2189, 0.2013, 0.7667], ["H", "2i", 0.2062, 0.6337, 0.039], ["H", "2i", 0.3422, 0.9418, 0.5384], ["H", "2i", 0.3131, 0.4186, 0.0075], ["H", "2i", 0.3163, 0.8174, 0.248], ["H", "2i", 0.3773, 0.4397, 0.6034], ["H", "2i", 0.4233, 0.1755, 0.9525], ["H", "2i", 0.4666, 0.8225, 0.6788], ["H", "2i", 0.4773, 0.2222, 0.5721], ["O", "2i", 0.2911, 0.0862, 0.3882], ["O", "2i", 0.4672, 0.6404, 0.8275], ["F", "2i", 0.1239, 0.4425, 0.8124], ["F", "2i", 0.3399, 0.9611, 0.0666]], "relaxed_in": "r²SCAN+rVV10", "starting_structure": "a measured one from the Crystallography Open Database"}, "ground_state": {"method": "r²SCAN+rVV10", "program": "dft", "energy_above_hull_meV_per_atom": 255, "magnetic_order": "none"}, "notes_on_the_results": {"notes": ["The remaining notes are on the crystal's structure and ground state.", "Its volume ends 8% smaller than in the measured structure from which it began. The calculation leaves out thermal and zero-point expansion."], "on_the_method": {"known_error": "We have no test on crystals of molecules or on bands as narrow as its electrons' and holes', whose masses depend strongly on the functional, and whose real carriers often hop as small polarons."}}, "run_times": {"this_property": ["r²SCAN+rVV10 single point with band energies, 5 runs (78 atoms, 18 k-points): from 24 s (bands at 42 k-points) to 65 s (bands at 320 k-points) on 16 vCPUs (AMD EPYC), summing to 4.3 min.", "BoltzTraP2, band interpolation and Boltzmann transport (78 atoms, 6 bands, 573 irreducible k-points): 5 s on 4 vCPUs (AMD EPYC).", "Together these used 69 vCPU-minutes."]}}